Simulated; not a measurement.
{"formula": "Na2LiGaI4", "space_group": "P2/m", "property": "Bader charges", "method": {"name": "r²SCAN+rVV10, with Bader's analysis of the density", "program": "our DFT code", "known_error": "In our tests on over 100 crystals, our DFT code's and VASP's mean charges of an element differed by 0.01 e in the median, and by about 0.3 e at most, in perchlorates, where our DFT code's match a calculation with all the electrons."}, "notes": ["Sites are numbered by element in the order of the structure's list, and are given only where an element's atoms differ by 0.05 e or more.", "A Bader charge is not an oxidation state: in a salt it's usually smaller, and in an alloy it also counts how the atoms share the space.", "Our own script averages the atoms' charges, and gives any maximum of the density on a bond between two like atoms of a non-metal or metalloid to those atoms.", "The values leave out spin–orbit coupling.", "The remaining notes are on the crystal's structure and ground state.", "The gap of a halide in r²SCAN+rVV10 is typically 25 to 35% too narrow, by our tests."], "values": {"mean_charges_e": {"Na": 0.86, "Li": 0.92, "Ga": 0.55, "I": -0.8}, "charges_of_unlike_sites_e": {"I1": -0.83, "I2": -0.77}, "mean_basin_volumes_Å3": {"Na": 10.2, "Li": 4.6, "Ga": 23.3, "I": 52.1}}, "structure": {"cell": {"a": 7.754, "b": 4.479, "c": 7.825, "beta": 109.31}, "sites": [["Na", "1a", 0, 0, 0], ["Na", "1f", 0, 0.5, 0.5], ["Li", "1e", 0.5, 0.5, 0], ["Ga", "1g", 0.5, 0, 0.5], ["I", "2m", 0.2582, 0, 0.7639], ["I", "2n", 0.2508, 0.5, 0.2374]], "relaxed_in": "r²SCAN+rVV10", "starting_structure": "a calculated one from the Alexandria database"}, "ground_state": {"method": "r²SCAN+rVV10", "program": "our DFT code", "energy_above_hull_meV_per_atom": 58, "magnetic_order": "none"}, "run_times": {"this_property": ["Our DFT code, r²SCAN+rVV10 single point with Bader charges (8 atoms, 144 k-points): 33 s on 4 vCPUs (Intel Xeon)."]}}